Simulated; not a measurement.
{"step": "CH* → C* + H*", "covered_by": "C*, 4 in the cell, or 4.0 a nm²", "face": "Rh(111)", "about": "Part of a network of reactions for the thermal atomic layer deposition of Rh on itself. The slab was cut from the crystal at rev-vdW-DF2's lattice (a = 3.811 Å), and is 6.6 Å thick, with its lowest 50% of atoms held. In rev-vdW-DF2's tests of this slab with Cl, CO and an adatom, a finer k-mesh than the energies' moved an energy of adsorption by up to 0.01 eV (0.6%), a wider cell (where the site was the same) by 0.04 eV (2.1%), and more held layers by 0.06 eV (3.0%), where the percentages are of those energies' mean size. The clean slab has no moment in rev-vdW-DF2, but r²SCAN+rVV10 has a magnetic state that is 3 meV an atom lower, which isn't used.", "method": "Plane-wave PAW DFT in our DFT code. rev-vdW-DF2 made the structures and vibrations, from starts that learned potentials proposed, and r²SCAN+rVV10, optB88-vdW and RPBE are single points on those structures. optB88-vdW is close kin to rev-vdW-DF2, so their agreement shows little. RPBE has no dispersion, so it binds large fragments too weakly, to the slab and to each other. A star marks what is adsorbed. Energies are electronic, with no zero-point energy unless they say so. PET-MAD ran with D3 dispersion. The slab is Rh64, with its lowest 32 atoms held, in a cell of 1.01 nm² by 22.5 Å, with a dipole correction. Its k-mesh is 2×2 shifted for structures and 3×3 shifted for energies, which are extrapolated from a Gaussian smearing of 0.2 eV. Each energy had a search for lower electronic states. rev-vdW-DF2's also tested for a magnet, and the other methods have spin only where it found one. In a bond or a structure the slab's atoms are marked (s) and the layer's (l), and z is from the slab's highest atom under the layer alone. Atoms count as bonded within 1.22 times the sum of their covalent radii plus 0.1 Å, and hollows of different stacking aren't told apart. Wavenumbers are with the slab held still, so by the reduced mass the stretch of a bond to one of its atoms is too low, by up to about half where that atom is much the lighter. The layer is held still too, so the stretch of a heavy atom's bond to one of its light atoms can be several times too low. The layer's copies are spectators, and whatever the equation names is added to them. Every structure has that same count, which stay whole on the slab but are arranged anew, and its energy is taken against the layer alone, as its own search arranged it, which needn't be the lowest way. What is added can squeeze the spectators into the rest of a small cell, which can cost more than on a wide face at this coverage. Only a metal atom that is added, bare or in a complex, may bond to spectators, and not if one of its ligands is their like. Any other bond to one counts as another species, and so as another step. Whether such a layer would form, or last at a process's temperature, isn't tested here. Each reactant and product is at its lowest found, in a cell of its own with the whole layer.", "the_layer_alone_in_rev-vdW-DF2": {"copies_by_their_bonds": {"C to 3 Rh": 4}}, "search": "The learned potential PET-MAD began 18 scans and 40 guesses with the bonds half made, tried tops in 64 further arrangements of the spectators, and refined the lowest. DFT tried 3 of its lowest paths, and a lower one may exist. Moves between sites, of the spectators too, are taken to be faster than the step.", "known_errors": ["Against 15 barriers of small molecules on Ru, Rh, Ir and NiAl, derived from measurements (three are those of functionals that match molecular beams, one of them RPBE), the mean absolute error was 0.41 eV (46% of the mean size) in rev-vdW-DF2, 0.50 (55%) in r²SCAN+rVV10, 0.35 (39%) in optB88-vdW and 0.16 (18%) in RPBE. On average rev-vdW-DF2 put the 7 from the gas 0.56 eV (77%) too low, the 5 splittings on the surface 0.29 eV (31%) too low and the 3 recombinations 0.28 eV (22%) too high. In rev-vdW-DF2, 29 differences between them of over 0.2 eV (0.87 on average) were 58% off, and 86% had the right sign. So rev-vdW-DF2 missed our pass mark (0.2 eV and 25%, with differences under 50% off and 85% right in sign). RPBE met it. Trends between faces are barely tested. No measured case had a halogen, a precursor or a large ligand, or was on Mo or a silicide.", "That check is of clean faces. Among spectators only two values were checked, water's binding among O on Ru and CO's barrier to burning among O on Rh (with 0.44 of a layer, against the measured 0.5), and the mean absolute error was 0.18 eV (20% of the mean size) in rev-vdW-DF2, 0.33 (37%) in r²SCAN+rVV10, 0.18 (21%) in optB88-vdW and 0.27 (30%) in RPBE. These are too few for a pass.", "A lower arrangement may exist. A fragment that is no step's reactant has seldom had such a start.", "Of 161 random states and tops on covered faces, a search twice as long from another seed found one lower by over 0.1 eV for 29 (18%), by 1.12 eV at most, and only a higher one for 25. It found one for 1 of the 2 that had none.", "In 14 random cases with no spin in the narrower cells, VASP's r²SCAN+rVV10 gave the saddles' heights over their two ends within 0.008 eV of this program's on average (1.0% of their mean size), and 0.04 eV at worst."], "outcome": "The top is a saddle that was converged on DFT's forces, with a negative curvature along its mode. DFT relaxations from its two sides gave the structures before and after it. Those could stop at 0.05 eV/Å, so either may be a shelf and no true minimum.", "top_above_the_reactants_eV": {"covered": {"rev-vdW-DF2": 1.3, "r²SCAN+rVV10": 1.29, "optB88-vdW": 1.35, "RPBE": 1.38, "range": "0.09 eV, 7% of their mean size (0.06 eV without RPBE)"}, "clean": {"rev-vdW-DF2": 1.03, "r²SCAN+rVV10": 0.98, "optB88-vdW": 1.09, "RPBE": 1.1}}, "top_above_the_products_eV": {"covered": {"rev-vdW-DF2": 0.56, "r²SCAN+rVV10": 0.62, "optB88-vdW": 0.56, "RPBE": 0.57, "range": "0.06 eV, 10% of their mean size (0.06 eV without RPBE)"}, "clean": {"rev-vdW-DF2": 0.74, "r²SCAN+rVV10": 0.82, "optB88-vdW": 0.74, "RPBE": 0.73}}, "reaction_energy_eV": {"covered": {"rev-vdW-DF2": 0.73, "r²SCAN+rVV10": 0.66, "optB88-vdW": 0.79, "RPBE": 0.82, "range": "0.16 eV, 21% of their mean size (0.13 eV without RPBE)", "signs": "agree"}, "clean": {"rev-vdW-DF2": 0.28, "r²SCAN+rVV10": 0.17, "optB88-vdW": 0.35, "RPBE": 0.37}}, "rise_of_the_top_from_the_clean_face_eV": {"rev-vdW-DF2": 0.57, "r²SCAN+rVV10": 0.65, "optB88-vdW": 0.54, "RPBE": 0.53, "range": "0.12 eV, 21% of their mean size (0.11 eV without RPBE)", "signs": "agree"}, "rates": {"about": "By transition-state theory, at kT/h over the highest in free energy of the top and the two sides, with no tunnelling, diffusion or count of equivalent paths. Where two fragments meet, a constant is per site, and is to be multiplied by both coverages. The adsorbate's atoms vibrate harmonically on a rigid slab, with imaginary modes and those under 50 cm⁻¹ raised to that, which understates the entropy of what is loosely bound. They leave out the layer's own vibrations and the entropy of its arrangements.", "°C": [200, 300, 400], "forward": {"rev-vdW-DF2_zero_point_change_to_the_top_eV": -0.14, "rev-vdW-DF2_prefactor_over_the_top_at_300_°C_per_s": "1.3e+13", "log10_rate_constant_per_s": {"rev-vdW-DF2": [0.7, 2.9, 4.5], "r²SCAN+rVV10": [0.8, 3.0, 4.6], "optB88-vdW": [0.1, 2.4, 4.1], "RPBE": [-0.2, 2.2, 3.9], "range": [1.0, 0.8, 0.7], "range_without_RPBE": [0.7, 0.6, 0.5]}}, "backward": {"rev-vdW-DF2_zero_point_change_to_the_top_eV": -0.03, "rev-vdW-DF2_prefactor_over_the_top_at_300_°C_per_s": "1.3e+13", "log10_rate_constant_per_s": {"rev-vdW-DF2": [7.3, 8.4, 9.1], "r²SCAN+rVV10": [6.7, 7.9, 8.7], "optB88-vdW": [7.4, 8.4, 9.2], "RPBE": [7.3, 8.4, 9.1], "range": [0.7, 0.5, 0.5], "range_without_RPBE": [0.7, 0.5, 0.5]}}}, "in_rev-vdW-DF2": {"apart": {"CH*": "C to 3 Rh", "C*": "C to 3 Rh", "H*": "H to 3 Rh"}, "along_the_path": {"before": {"eV_against_the_top_on_the_structures_mesh": -1.25, "parting_C1–H2_Å": 1.1, "bonded": "C to 3 Rh"}, "top": {"eV_against_the_top_on_the_structures_mesh": 0.0, "parting_C1–H2_Å": 1.66, "bonded": "C to 3 Rh; H to 1 Rh"}, "after": {"eV_against_the_top_on_the_structures_mesh": -0.49, "parting_C1–H2_Å": 3.14, "bonded": "C to 3 Rh; H to 3 Rh"}}, "at_the_top": {"bonds_to_the_slab_Å": {"C1–Rh(s)": [1.88, 1.89, 1.97], "H2–Rh(s)": [1.61]}, "bader_charge_e": -0.29, "bader_charges_e": {"C1": -0.34, "H2": 0.05}, "work_function_eV": {"the_layer_alone": 5.79, "with_it": 5.8}, "wavenumbers_cm-1": "800i 383 417 490 559 1852", "to_the_nearest_spectators_Å": ["H2–C(l) 3.36", "C1–C(l) 4.04", "C1–C(l) 4.13"], "structure_Å": "C1 0.00 0.00 1.15; H2 -1.41 0.68 1.70; Rh(s) -0.06 -1.54 0.05; Rh(s) -1.47 0.80 0.10; Rh(s) 1.28 0.83 0.04; C(l) -1.27 3.97 1.02; C(l) 3.97 -0.76 1.00; C(l) -2.76 -3.07 0.99"}}, "run_times": ["a search for a fragment's layers with the learned potential PET-MAD (78 atoms): 1,250 s on 16 vCPUs (AMD EPYC).", "anneals by molecular dynamics, and relaxations with a learned potential, and not DFT (68 atoms): 136 s on one shared H100.", "relaxations with a learned potential, and not DFT (68 atoms): 1 s on one shared H100.", "rev-vdW-DF2 relaxation of a slab in our DFT code, 4 runs (68 atoms): 26 to 57 s each on 16 vCPUs (AMD EPYC).", "rev-vdW-DF2 single point on a slab in our DFT code, with a search for lower electronic states, 3 runs (68 to 70 atoms): 28 to 249 s each on 16 vCPUs (AMD EPYC).", "a search for a fragment's poses with the learned potential PET-MAD (66 atoms): 58 s on 16 vCPUs (AMD EPYC).", "a search for a step's saddles with the learned potential PET-MAD, 2 runs (66 to 70 atoms): 444 to 721 s each on 16 vCPUs (AMD EPYC).", "a search for a fragment's poses among spectators with the learned potential PET-MAD (70 atoms): 190 s on 16 vCPUs (AMD EPYC).", "rev-vdW-DF2 search for a saddle and its ends in our DFT code, with the learned potential PET-MAD choosing the steps (70 atoms): 868 s on 16 vCPUs (AMD EPYC).", "r²SCAN+rVV10 single point on a slab in our DFT code, with a search for lower electronic states, 2 runs (68 to 70 atoms): 116 to 167 s each on 16 vCPUs (AMD EPYC).", "optB88-vdW single point on a slab in our DFT code, with a search for lower electronic states, 2 runs (68 to 70 atoms): 42 to 49 s each on 16 vCPUs (AMD EPYC).", "RPBE single point on a slab in our DFT code, with a search for lower electronic states, 2 runs (68 to 70 atoms): 29 to 39 s each on 16 vCPUs (AMD EPYC).", "rev-vdW-DF2 force constants of an adsorbate by finite differences in our DFT code (70 atoms): 234 s on 16 vCPUs (AMD EPYC)."]}